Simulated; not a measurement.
{"formula": "Rb2PaI6", "space_group": "Fm-3m", "property": "magnetic ordering temperature, exchange couplings and magnons", "method": {"name": "r²SCAN+rVV10 fit to collinear orders' energies, with a classical Monte Carlo", "program": "The DFT code and UppASD 6.0.2", "known_error": "Our tests had too few crystals with such spins to give its error."}, "notes": ["The couplings are from the energies of collinear orders, with the relaxed crystal held. 8 runs were made, in cells of up to 36 atoms. The k-meshes have 6 to 18 points.", "The Curie–Weiss temperature is much rougher than an ordering temperature, and can have the wrong sign where couplings compete.", "With the same couplings, quantum spins S would have mean-field and Curie–Weiss temperatures (S + 1)/S times as large as these classical ones.", "The remaining notes are on the crystal's structure and ground state.", "Few compounds of Pa have been made, so a missing competing phase is likelier than usual.", "A partly filled 5f shell has several states in r²SCAN, and a calculation can end in one that is up to 0.1 eV per atom above the lowest, with another gap and another ranking of the magnetic orders.", "r²SCAN puts the filled 5f levels of protactinium too high and the empty ones too low, so the real gap may be much wider than r²SCAN's, as it was by 1.5 to 2 eV in our tests of three dioxides.", "With spin–orbit coupling a gap in r²SCAN+rVV10 is usually too narrow, so it needn't be nearer the real one than the gap without.", "r²SCAN+rVV10 can choose the wrong magnetic order, or give one to a crystal that really has none."], "caution": "Some of these results are doubtful; see the notes after them.", "values": {"neel_temperature_K": null}, "structure": {"cell": {"a": 11.785}, "sites": [["Rb", "8c", 0.25, 0.25, 0.25], ["Pa", "4a", 0, 0, 0], ["I", "24e", 0.2558, 0, 0]], "relaxed_in": "r²SCAN+rVV10", "starting_structure": "a calculated one from the Alexandria database"}, "ground_state": {"method": "r²SCAN+rVV10", "program": "dft", "energy_above_hull_meV_per_atom": 24, "magnetic_order": "antiferromagnetic"}, "notes_on_the_results": {"notes": ["Because of the f moments of Pa, none of the figures below is given as a value.", "They are fitted to E = −Σ J e·e over pairs of unit vectors, so a positive J favours parallel spins. There is 1 coupling, out to 8.3 Å, which takes in those of longer bonds. The fit misses the energies by 0.00 meV per spin, where those energies span 0.67 meV per spin. The spins are Pa 1.0 μB, by the orders' net moments. Spin–orbit coupling is left out, and the functional describes the f moments of Pa badly, so what follows may be far from the truth.", "The chief couplings in meV, each with the first atom's number of such neighbours and how their spins lie: Pa–Pa −0.08 (12 at 8.33 Å, 67% opposed).", "All of one atom's couplings add up to: Pa +0.34 meV. In such a sum each counts as positive where it favours this order. In the model, parallel spins lie 0.67 meV per spin above this order, with the structure held.", "In the model this order is stable against every small turn, so no spiral, canting or other order lies lower.", "In a classical Monte Carlo (UppASD) it orders at 0.43 K, against 1.3 K in mean field. In two directions or three the order has next to no stiffness against a slow twist, since its couplings are weak there, or cancel. The Monte Carlo's figure then rests on what little holds the order together, and on the shape of the sample that was simulated, so it isn't given as a value. Whether and where the real crystal orders would also depend on quantum fluctuations and on the anisotropy, which is left out. The Curie–Weiss temperature is −3.9 K for these classical spins.", "Magnons, by UppASD's linear spin-wave theory without anisotropy: their band is 1.3 meV wide, and long waves travel at 1.2 km/s in the fastest direction. The long waves' speed in the slowest direction couldn't be settled. But the long waves depend too much on distant couplings for that to be given as a value.", "The remaining notes are on the crystal's structure and ground state.", "The crystal lies 24 meV per atom above another structure of this formula, one built by analogy with a form of K₂PaI₆, in space group P2_1/c.", "The ground state's moments on protactinium are the spins alone, without the orbital moments that spin–orbit coupling brings. The real moments on protactinium, and their order, may be quite different, or they may vanish.", "The spins lie 8.3 Å or more apart and hardly couple, so they would be paramagnetic at all but the lowest temperatures.", "The ground state's band edges weren't searched for again with spin–orbit coupling, so its gap with that may be too wide."]}, "run_times": {"this_property": ["r²SCAN+rVV10 single point, 4 runs (18 atoms, spin-polarised): from 33 s (16 k-points) to 48 s (18 k-points) on 4 vCPUs (Intel Xeon), summing to 2.5 min.", "r²SCAN+rVV10 single point, 4 runs (36 atoms, spin-polarised): from 23 s (6 k-points) to 28 s (9 k-points) on 16 vCPUs (Intel Xeon), summing to 1.7 min.", "UppASD, classical Heisenberg Monte Carlo temperature scan with the model's ground state and spin waves (2 spins and 12 couplings per cell, supercells of some thousands of spins): 23 s on 16 vCPUs (AMD EPYC).", "Together these used 43 vCPU-minutes."]}}